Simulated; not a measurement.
{"formula": "TiPt", "space_group": "Cmcm", "property": "relaxed structure and formation energy", "method": {"name": "r²SCAN", "program": "dft", "known_error": "On alloys and other crystals with few anions or none in our tests, it missed measured formation enthalpies by 0.05 eV per atom and volumes by 1.5% on average. Its competing phases and elements may have used any of our builds. Put on one zero, their energies agreed within 0.13 meV per atom in nine of ten, but about one magnetic run in fifty ended in another state."}, "notes": ["A learned potential took the relaxation's first steps, and DFT finished it. No distortion of lower symmetry was looked for, except any that an order of spins or orbitals brings, so the crystal may be unstable against one.", "The values with spin–orbit coupling rest on a further run, with no atom moved. All the others leave it out.", "The hull is built from a list of measured and predicted phases of these elements, in the same method. Most of those were relaxed by a learned potential and then loosely by DFT, which in a few left the potential's cell as it was.", "In our tests the cohesive energies of 22 transition metals missed by 0.4 eV per atom on average, and a compound carries its elements' errors in proportion.", "The states at the Fermi level are averaged over about 0.1 eV.", "The formation energy is relative to ω-Ti (lower in r²SCAN than its usual form) and fcc Pt."], "values": {"formation_energy_eV_per_atom": -0.998, "energy_above_hull_meV_per_atom": 8, "cohesive_energy_eV_per_atom": 6.18, "band_gap_eV": 0.0, "states_at_fermi_level_per_eV_per_atom": 0.25, "unenhanced_sommerfeld_coefficient_mJ_per_K2_per_mol_of_atoms": 0.59, "density_g_per_cm3": 12.54, "volume_Å3_per_atom": 16.08, "magnetic_order": "none", "formation_energy_with_spin_orbit_eV_per_atom": -0.992, "band_gap_with_spin_orbit_eV": 0.0, "states_at_fermi_level_with_spin_orbit_per_eV_per_atom": 0.26, "dimensions_of_bonding": 3, "is_polar": false, "nearest_neighbours_Å": {"Ti–Pt": 2.6}, "neighbours": {"Ti": "7 Pt (1 at 2.60, 4 at 2.67 and 2 at 2.82 Å) and 6 Ti (2 at 3.04 and 4 at 3.34 Å)", "Pt": "7 Ti (1 at 2.60, 4 at 2.67 and 2 at 2.82 Å) and 4 Pt (2 at 2.82 and 2 at 3.04 Å)"}, "lowest_mixture_of_other_formulas": [{"formula": "Ti5Pt3", "space_group": "P-4m2", "share_of_atoms": 0.5, "formation_energy_eV_per_atom": -0.866, "structure_is_by_analogy": true}, {"formula": "Ti3Pt5", "space_group": "Ibam", "share_of_atoms": 0.5, "formation_energy_eV_per_atom": -1.021, "structure_is_from": "the Materials Project"}], "energy_above_that_mixture_meV_per_atom": -54}, "measured": ["Measured on TiPt (Pm-3m): volume 16.26 Å³/atom (diffraction)."], "structure": {"cell": {"a": 3.038, "b": 9.95, "c": 4.257}, "sites": [["Ti", "4c", 0, 0.1457, 0.25], ["Pt", "4c", 0, 0.4072, 0.25]], "relaxed_in": "r²SCAN", "before_relaxation": {"source": "a calculated one from the Alexandria database", "space_group": "Cmcm", "cell": {"a": 2.899, "b": 10.087, "c": 4.405}, "sites": [["Ti", "4c", 0, 0.1494, 0.25], ["Pt", "4c", 0, 0.4086, 0.25]]}}, "notes_on_the_results": {"notes": ["The crystal lies 8 meV per atom above another structure of this formula, one built by analogy in space group P2_1/m. That structure has a formation energy of −1.005 eV per atom and 15.5 Å³ per atom, and is listed with 4 atoms in its primitive cell. On its own mesh of k-points, that structure's gap is zero in r²SCAN.", "Another structure of this formula, one from the Materials Project in space group Pmma, is level with the crystal, and its volume is about 4% smaller.", "No lower state came from starting with parallel spins.", "Its electrons could fill whole bands, but these overlap the next by at least 0.88 eV."]}, "run_times": {"relaxation_and_ground_state": ["The learned potential PET-MAD, first guess at the structure, which DFT may not use (4 atoms): 14 s on 4 vCPUs (Intel Xeon).", "r²SCAN single point, 4 runs (4 atoms): from 7 s (480 k-points, light settings) to 11 s (480 k-points, spin-polarised, light settings) on 4 vCPUs (Intel Xeon), summing to 38 s.", "r²SCAN relaxation, 3 runs (4 atoms): from 19 s (3,300 k-points, 6 steps) to 25 s (648 k-points, spin-polarised, 12 steps) on 16 vCPUs (Intel Xeon), summing to 67 s.", "r²SCAN relaxation (4 atoms, 576 k-points, 5 steps): 19 s on 4 vCPUs (Intel Xeon).", "r²SCAN single point with band energies (4 atoms, 756 k-points, bands at 532 k-points): 19 s on 4 vCPUs (Intel Xeon).", "r²SCAN single point with density of states (4 atoms, 3,072 k-points): 8 s on 16 vCPUs (Intel Xeon).", "r²SCAN+SOC single point with density of states (4 atoms, 3,072 k-points): 43 s on 16 vCPUs (Intel Xeon).", "Together these used 37 vCPU-minutes."]}}